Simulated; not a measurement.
{"formula": "LuPb2", "space_group": "I4/mmm", "property": "relaxed structure and formation energy", "method": {"name": "r²SCAN", "program": "our DFT code", "known_error": "On alloys and other crystals with few anions or none in our tests, it missed measured formation enthalpies by 0.05 eV per atom and volumes by 1.5% on average. Its competing phases and elements may have used one too. Put on one zero, their energies agreed within 0.13 meV per atom in nine of ten, but about one magnetic run in fifty ended in another state."}, "notes": ["The values with spin–orbit coupling rest on a further run, with no atom moved. All the others leave it out. In our tests on six compounds, our DFT code and VASP differed by 0.01 eV per atom on average in the coupling's effect on the formation energy.", "The hull is built from a list of measured and predicted phases of these elements, in the same method. Most of those were relaxed by a learned potential and then loosely by DFT, which in a few left the potential's cell as it was.", "Without spin–orbit coupling, which lowers free atoms of Tl, Pb, Bi and Po, the cohesive energy is too high.", "The states at the Fermi level are averaged over about 0.1 eV.", "The formation energy is relative to hcp Lu (ferromagnetic in r²SCAN, unlike the real metal; the moments lower it by about 25 meV per atom) and fcc Pb."], "structure": {"cell": {"a": 3.922, "c": 10.902}, "sites": [["Lu", "2a", 0, 0, 0], ["Pb", "4e", 0, 0, 0.3386]], "relaxed_in": "r²SCAN", "before_relaxation": {"source": "a calculated one from the Materials Project", "space_group": "I4/mmm", "cell": {"a": 3.895, "c": 11.073}, "sites": [["Lu", "2a", 0, 0, 0], ["Pb", "4e", 0, 0, 0.3389]]}}, "values": {"formation_energy_eV_per_atom": -0.185, "energy_above_hull_meV_per_atom": 164, "cohesive_energy_eV_per_atom": 3.51, "band_gap_eV": 0.0, "states_at_fermi_level_per_eV_per_atom": 0.86, "unenhanced_sommerfeld_coefficient_mJ_per_K2_per_mol_of_atoms": 2.04, "density_g_per_cm3": 11.68, "volume_Å3_per_atom": 27.94, "magnetic_order": "none", "formation_energy_with_spin_orbit_eV_per_atom": -0.202, "band_gap_with_spin_orbit_eV": 0.0, "states_at_fermi_level_with_spin_orbit_per_eV_per_atom": 0.83, "dimensions_of_bonding": 3, "is_polar": false, "nearest_neighbours_Å": {"Lu–Pb": 3.28}, "neighbours": {"Lu": "10 Pb (8 at 3.28 and 2 at 3.69 Å)", "Pb": "5 Lu (4 at 3.28 and 1 at 3.69 Å) and 5 Pb (4 at 3.38 and 1 at 3.52 Å)"}, "shortest_distances_of_other_pairs_Å": {"Lu–Lu": 3.92}, "lowest_mixture_of_other_formulas": [{"formula": "Lu5Pb4", "space_group": "Cmce", "share_of_atoms": 0.6, "formation_energy_eV_per_atom": -0.58, "structure_is_by_analogy": true}, {"formula": "Pb", "share_of_atoms": 0.4}], "energy_above_that_mixture_meV_per_atom": 163}, "measured": ["Measured: volume 30.03 Å³/atom (diffraction)."], "repeats": [{"of": "relaxation and ground state", "report": ["VASP relaxed LuPb₂ again in r²SCAN, from our DFT code's structure but with its own starting spins, with VASP's own PAW files and energies of the elements. Our DFT code's values are in brackets.", "It has space group I4/mmm, with a = 3.895 Å (3.922 Å), c = 11.110 Å (10.902 Å), and no atom shifted by more than 0.008 Å within the cell.", "Formation energy: −0.186 eV per atom (−0.185).", "Volume: 28.09 Å³ per atom (27.94).", "Gap: 0.00 eV (0.00)."], "run_times": {"this_calculation": ["The learned potential PET-OMat, finite-difference Hessian to precondition DFT's relaxation, 2 runs (3 atoms): 13 s each on 4 vCPUs (AMD EPYC)."]}}], "notes_on_the_results": {"notes": ["DFT reaches this structure both by itself and after a learned potential has taken the relaxation's first steps. No distortion of lower symmetry was looked for, except any that an order of spins or orbitals brings, so the crystal may be unstable against one.", "The crystal lies 164 meV per atom above another structure of this formula, one built by analogy with a form of YPb₂, in space group Cmcm. That structure has a formation energy of −0.350 eV per atom and 27.5 Å³ per atom, and is listed with 6 atoms in its primitive cell. On its own mesh of k-points, that structure's gap is zero in r²SCAN.", "No lower state came from starting with parallel or opposed spins."]}, "run_times": {"relaxation_and_ground_state": ["Our DFT code, r²SCAN single point, 11 runs: from 6 s (3 atoms, 400 k-points, light settings) to 18 s (6 atoms, 288 k-points, spin-polarised, light settings) on 4 vCPUs (AMD EPYC), summing to 98 s.", "Our DFT code, r²SCAN relaxation, 3 runs (3 atoms): from 8 s (200 k-points, spin-polarised, 2 steps) to 13 s (512 k-points, 6 steps) on 4 vCPUs (AMD EPYC), summing to 30 s.", "Our DFT code, r²SCAN relaxation (3 atoms, 2,700 k-points, 4 steps): 11 s on 16 vCPUs (AMD EPYC).", "Our DFT code, r²SCAN single point with band energies (3 atoms, 512 k-points, bands at 210 k-points): 10 s on 4 vCPUs (AMD EPYC).", "Our DFT code, r²SCAN single point with density of states (3 atoms, 1,728 k-points): 12 s on 4 vCPUs (AMD EPYC).", "Our DFT code, r²SCAN+SOC single point with density of states (3 atoms, 1,728 k-points): 12 s on 16 vCPUs (AMD EPYC).", "Together these used 16 vCPU-minutes."]}}